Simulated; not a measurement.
{"formula": "CsRbVS3", "space_group": "C2/m", "property": "relaxed structure and formation energy", "method": {"name": "r²SCAN+rVV10", "program": "dft"}, "notes": ["The hull is built from a list of measured and predicted phases of these elements, in the same method. Most of those were relaxed by a learned potential and then loosely by DFT, which in a few left the potential's cell as it was.", "In our tests the cohesive energies of 22 transition metals missed by 0.4 eV per atom on average, and a compound carries its elements' errors in proportion.", "A label such as S1 counts that element's sites, in the structure's order.", "The formation energy is relative to bcc Cs, bcc Rb, bcc V and orthorhombic S₈."], "caution": "Some of these results are doubtful; see the notes after them.", "structure": {"cell": {"a": 13.49, "b": 7.053, "c": 9.813, "beta": 127.01}, "sites": [["Cs", "4i", 0.2077, 0, 0.8191], ["Rb", "4i", 0.4192, 0, 0.6483], ["V", "4i", 0.108, 0, 0.1674], ["S", "4g", 0, 0.2478, 0], ["S", "4i", 0.1107, 0, 0.3877], ["S", "4i", 0.2926, 0, 0.236]], "relaxed_in": "r²SCAN+rVV10", "before_relaxation": {"source": "a calculated one from the Open Quantum Materials Database", "space_group": "P-1", "cell": {"a": 7.155, "b": 7.759, "c": 8.704, "alpha": 74.77, "beta": 66.2, "gamma": 63.39}, "sites": [["Cs", "2i", 0.1885, 0.412, 0.1875], ["Rb", "2i", 0.4169, 0.8079, 0.3529], ["V", "2i", 0.1135, 0.9488, 0.8349], ["S", "2i", 0.1125, 0.1574, 0.6152], ["S", "2i", 0.2352, 0.017, 0.0033], ["S", "2i", 0.3071, 0.6531, 0.7695]]}}, "values": {"formation_energy_eV_per_atom": -1.419, "energy_above_hull_meV_per_atom": 0, "cohesive_energy_eV_per_atom": 4.05, "band_gap_eV": 0.88, "gap_is_direct": false, "least_direct_gap_eV": 0.99, "density_g_per_cm3": 3.26, "volume_Å3_per_atom": 31.06, "magnetic_order": "none", "dimensions_of_bonding": 3, "is_polar": false, "nearest_neighbours_Å": {"V–S": 2.14, "Rb–S": 3.31, "Cs–S": 3.47}, "neighbours": {"Cs": "7 S at 3.47 to 3.67 Å", "Rb": "7 S at 3.31 to 3.54 Å", "V": "4 S (1 at 2.14, 1 at 2.15 and 2 at 2.24 Å) and 1 V at 2.79 Å [VS₄ tetrahedron, angles 103 to 112°]", "S1": "2 V at 2.24 Å (77° apart), 2 Rb at 3.43 Å and 2 Cs at 3.67 Å", "S2": "1 V at 2.14 Å, 3 Rb (1 at 3.32 and 2 at 3.54 Å) and 2 Cs at 3.47 and 3.60 Å", "S3": "1 V at 2.15 Å, 2 Rb at 3.31 and 3.33 Å and 3 Cs (1 at 3.52 and 2 at 3.57 Å)"}, "lowest_mixture_of_other_formulas": [{"formula": "Cs3VS4", "space_group": "Pnma", "share_of_atoms": 0.444, "formation_energy_eV_per_atom": -1.453, "structure_is_from": "the Materials Project"}, {"formula": "Rb3VS4", "space_group": "Pnma", "share_of_atoms": 0.444, "formation_energy_eV_per_atom": -1.405, "structure_is_from": "the Materials Project"}, {"formula": "VS", "space_group": "P6_3/mmc", "share_of_atoms": 0.111, "formation_energy_eV_per_atom": -1.338, "structure_is_from": "the Materials Project"}], "energy_above_that_mixture_meV_per_atom": 0}, "notes_on_the_results": {"notes": ["DFT reaches this structure both by itself and after a learned potential has taken the relaxation's first steps. No distortion of lower symmetry was looked for, except any that an order of spins or orbitals brings, so the crystal may be unstable against one.", "The crystal's relaxation began in space group P-1 with 12 atoms in the primitive cell, and ended within 0.03 Å of the higher symmetry of space group C2/m.", "Through its 4 S, V shares an edge with 1 V. That count leaves out Cs and Rb.", "No other structure of this formula was found to lie lower.", "No lower state came from starting with parallel or opposed spins.", "The band gap is indirect, from the zone-boundary point k = (0.5, 0.5, −0.5) to Γ. The least direct gap lies at a point near k = (0.01, 0.44, −0.03). Here k is in the reciprocal axes of the conventional cell.", "At its size, the gap in r²SCAN+rVV10 is typically 20 to 40% too narrow, by our tests, and can be under half the real one."], "on_the_method": {"known_error": "On compounds with a large volume per atom in our tests, it missed measured formation enthalpies by 0.06 eV per atom and volumes by 1.7% on average. Its competing phases and elements may have used any of our builds. Put on one zero, their energies agreed within 0.13 meV per atom in nine of ten, but about one magnetic run in fifty ended in another state."}}, "run_times": {"relaxation_and_ground_state": ["The learned potential PET-OMat, first guess at the structure, which DFT may not use (12 atoms): 10 s on 4 vCPUs (AMD EPYC).", "r²SCAN+rVV10 single point, 6 runs (12 atoms): from 5 s (32 k-points, spin-polarised, light settings) to 12 s (36 k-points, spin-polarised) on 16 vCPUs, summing to 51 s.", "r²SCAN+rVV10 single point (12 atoms, 32 k-points, light settings): 17 s on 4 vCPUs (Intel Xeon).", "r²SCAN+rVV10 relaxation, 5 runs (12 atoms): from 8 s (48 k-points, 6 steps) to 25 s (36 k-points, spin-polarised, 5 steps) on 16 vCPUs, summing to 91 s.", "r²SCAN+rVV10 single point with band energies, 3 runs (12 atoms, 80 k-points): from 7 s (bands at 53 k-points) to 21 s (bands at 202 k-points) on 16 vCPUs, summing to 36 s.", "Together these used 49 vCPU-minutes."]}}